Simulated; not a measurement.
{"material": "Au₅Sn on 3C-SiC(110)", "family": "contacts to silicon carbide", "design": {"semiconductor": "3C-SiC", "face": "(110)", "contact": "Au5Sn"}, "name": "Au₅Sn on 3C-SiC(110)", "semiconductor": "3C-SiC", "semiconductor_face": "(110)", "contact": "Au5Sn", "contact_structure": "relaxed from COD 1510571", "contact_space_group": "R32", "spin": "none, so any magnetic order is left out", "terminating_element": null, "segregated_element": null, "method": "Periodic cells of alternating semiconductor and contact, each with two interfaces and its own orientation of the contact, which takes the strain. The learned potential PET-MAD chose each cell's endings and arrangement. Our DFT code then relaxed all but the semiconductor's middle in r²SCAN (PAW, 480 eV). A barrier joins r²SCAN's Fermi level to the bulk's HSE06 band edges through the electrostatic potential in that middle, with spin–orbit coupling in the valence edge. It and the interface energy are means of the cell's two interfaces. The interface energy is against the bulk semiconductor and the strained contact, whose strain energy is the learned potential's, at the chemical potentials given, which are in the middle of any range that is left free, and against the pure element for any added atoms. That with no reservoir has each cell at the potentials that favour it least, of those that the two crystals allow. A relaxation has settled once its forces are under 0.12 eV/Å and the next step promises under 0.03 eV, or once they are under 0.35 eV/Å and two steps have gained under 0.03 eV.", "check_against_measurements": {"summary": "This method failed its comparison with measurements on such contacts. Against 8 published barriers of cleanly laid or reacted contacts on bare 6H-SiC, it was 0.39 eV off (root mean square), and 0.18 eV too high on average. Seven more, on oxygen-covered 3C-SiC, were 0.71 eV too low. Over all 15, the difference between two contacts was 0.51 eV off, which is worse than the 0.41 eV of predicting none, and had the right sign in only 12 of 23 pairs that differ by 0.2 eV or more. Most compounds, and interface energies, are unchecked. The calculated gaps are 0.11 to 0.14 eV under the measured ones in Hara's thesis (Kyoto University). So these values are this method's, and aren't known to be a real contact's.", "properties": {}}, "notes": ["every interface is clean and at 0 K; the search lets the outer 3 to 4 Å of each crystal mix, which for a reactive metal can take up most or all of the contact, as that may be only 11 Å thick", "the search is short and can miss the lowest arrangement, and the barriers have no image lowering or band bending", "the k-mesh is shifted to leave out the zone's centre, so states at a band's very edge aren't sampled; a negative barrier means that the Fermi level lies in the band, and its size is rough", "VASP supplied the band edges' small steps from the k-mesh to the true extrema, and the spin–orbit shift"], "electron_barrier_eV": 0.38, "hole_barrier_eV": 1.84, "hse06_band_gap_eV": 2.22, "interface_energy_J_per_m2": 1.79, "interface_energy_with_no_reservoir_J_per_m2": 1.87, "values_are": "means over the cells", "cells_without_a_result": 0, "barrier_standard_error_eV": 0.19, "barrier_standard_error_is": "from the 0.27 eV by which such a contact's cells usually scatter", "chemical_potentials_against_the_elements_eV": {"Si": -0.36, "C": -0.36, "Au": -0.02, "Sn": -0.09}, "cells": [{"contact_face": "(0001)", "contact_strains_percent": [5.1, -6.6], "area_angstrom2": 67.0, "formula": "C59Au51Si60Sn12", "electron_barrier_eV": 0.4, "hole_barrier_eV": 1.83, "interface_energy_J_per_m2": 1.76, "rough_electron_barriers_at_the_semiconductors_upper_and_lower_faces_from_the_field_in_its_middle_eV": [0.17, 0.62], "k_mesh": [6, 2, 1], "largest_force_eV_per_angstrom": 0.087, "relaxation_settled": true, "thickest_mixed_layer_angstrom": 0.0, "contact_atoms": 63, "contact_atoms_over_3.6_angstrom_from_the_semiconductors": 45, "structure_from_the_learned_potential": {"lattice_angstrom": [[3.079, 4.354, 0.0], [-9.236, 8.707, 0.0], [-4.532, 1.771, 36.579]], "species": ["Au", "Au", "Au", "Au", "Au", "Au", "Au", "Au", "Au", "Au", "Au", "Au", "Au", "Sn", "Sn", "Sn", "Au", "Au", "Si", "Si", "Si", "Si", "C", "C", "C", "C", "Si", "C", "C", "C", "C", "C", "Si", "Si", "Si", "Si", "Si", "C", "Si", "C", "Si", "C", "Si", "C", "Si", "C", "Si", "C", "Si", "C", "Si", "C", "Si", "C", "Si", "C", "Si", "C", "Si", "C", "Si", "C", "Si", "C", "Si", "C", "Si", "C", "Si", "C", "Si", "C", "Si", "C", "Si", "C", "Si", "C", "Si", "C", "Si", "C", "Si", "C", "Si", "C", "Si", "C", "Si", "C", "Si", "C", "Si", "C", "Si", "C", "Si", "C", "Si", "C", "Si", "C", "Si", "C", "Si", "C", "Si", "C", "Si", "C", "Si", "C", "Si", "C", "Si", "C", "Si", "C", "Si", "C", "Si", "Si", "Si", "C", "C", "C", "Si", "C", "C", "Si", "C", "C", "C", "Si", "Si", "Si", "Si", "Au", "Sn", "Sn", "Au", "Sn", "Au", "Au", "Au", "Au", "Au", "Au", "Au", "Au", "Au", "Au", "Au", "Au", "Au", "Au", "Au", "Au", "Sn", "Sn", "Sn", "Au", "Au", "Au", "Au", "Au", "Au", "Au", "Au", "Au", "Au", "Au", "Au", "Au", "Au", "Au", "Sn", "Sn", "Sn", "Au", "Au", "Au"], "cartesian_positions_angstrom": [[-3.568, 4.61, -13.33], [1.428, 5.376, -13.633], [1.212, 2.089, -13.593], [-5.648, 9.412, -13.569], [-5.862, 6.624, -13.612], [-5.422, 12.299, -13.496], [-0.883, 3.788, -13.091], [-3.217, 8.29, -12.898], [-1.26, 6.405, -12.067], [-4.316, 6.424, -11.164], [-4.511, 10.739, -11.275], [-1.484, 1.918, -10.997], [-7.875, 10.428, -10.887], [-3.147, 4.076, -10.461], [2.846, 3.935, -10.561], [-5.966, 8.52, -10.458], [-2.905, 8.927, -10.004], [-0.542, 4.766, -10.007], [-4.586, 10.948, -8.504], [-4.633, 6.534, -8.468], [-1.546, 2.248, -8.454], [1.505, 2.27, -8.462], [-3.042, 7.49, -8.419], [-6.154, 11.957, -8.441], [-6.129, 7.629, -8.422], [-3.104, 3.24, -8.386], [-1.491, 6.487, -8.376], [-0.034, 3.303, -8.401], [-4.599, 9.789, -6.988], [1.54, 5.437, -6.958], [-7.703, 9.806, -6.97], [-4.63, 5.419, -6.943], [-3.073, 8.669, -6.946], [-6.152, 8.733, -6.946], [0.004, 0.009, -6.954], [-3.093, 4.351, -6.906], [0.0, 4.354, -6.891], [-1.546, 5.408, -6.869], [-4.61, 10.887, -5.406], [-6.157, 7.633, -5.401], [-1.548, 6.534, -5.365], [-3.083, 3.257, -5.378], [-4.625, 6.532, -5.393], [-3.087, 7.618, -5.382], [-7.692, 10.887, -5.392], [-6.152, 11.976, -5.404], [-1.536, 2.178, -5.39], [0.007, 3.259, -5.37], [-6.157, 8.708, -3.848], [-4.618, 9.796, -3.848], [-3.079, 4.354, -3.848], [-1.539, 5.442, -3.848], [-3.079, 8.708, -3.848], [-4.618, 5.442, -3.848], [-9.236, 8.708, -3.848], [-7.696, 9.796, -3.848], [0.0, 4.354, -3.848], [1.539, 5.442, -3.848], [-4.618, 10.884, -2.309], [-6.157, 7.619, -2.309], [-1.539, 6.531, -2.309], [-3.079, 3.265, -2.309], [-4.618, 6.531, -2.309], [-3.079, 7.619, -2.309], [-7.696, 10.884, -2.309], [-6.157, 11.973, -2.309], [-1.539, 2.177, -2.309], [0.0, 3.265, -2.309], [-6.157, 8.708, -0.77], [-4.618, 9.796, -0.77], [-3.079, 4.354, -0.77], [-1.539, 5.442, -0.77], [-3.079, 8.708, -0.77], [-4.618, 5.442, -0.77], [-9.236, 8.708, -0.77], [-7.696, 9.796, -0.77], [0.0, 4.354, -0.77], [1.539, 5.442, -0.77], [-4.618, 10.884, 0.77], [-6.157, 7.619, 0.77], [-1.539, 6.531, 0.77], [-3.079, 3.265, 0.77], [-4.618, 6.531, 0.77], [-3.079, 7.619, 0.77], [-7.696, 10.884, 0.77], [-6.157, 11.973, 0.77], [-1.539, 2.177, 0.77], [0.0, 3.265, 0.77], [-6.157, 8.708, 2.309], [-4.618, 9.796, 2.309], [-3.079, 4.354, 2.309], [-1.539, 5.442, 2.309], [-3.079, 8.708, 2.309], [-4.618, 5.442, 2.309], [-9.236, 8.708, 2.309], [-7.696, 9.796, 2.309], [0.0, 4.354, 2.309], [1.539, 5.442, 2.309], [-4.618, 10.884, 3.848], [-6.157, 7.619, 3.848], [-1.539, 6.531, 3.848], [-3.079, 3.265, 3.848], [-4.618, 6.531, 3.848], [-3.079, 7.619, 3.848], [-7.696, 10.884, 3.848], [-6.157, 11.973, 3.848], [-1.539, 2.177, 3.848], [0.0, 3.265, 3.848], [-6.151, 8.708, 5.406], [-4.617, 9.797, 5.403], [-3.08, 4.355, 5.383], [-1.536, 5.432, 5.367], [-3.074, 8.71, 5.366], [-4.621, 5.447, 5.387], [-9.235, 8.708, 5.392], [-7.695, 9.794, 5.419], [-0.008, 4.352, 5.376], [1.539, 5.43, 5.391], [1.518, 2.232, 6.907], [-3.062, 7.592, 6.868], [-1.534, 6.519, 6.891], [-1.561, 2.162, 6.936], [-4.601, 6.533, 6.935], [-6.127, 11.954, 6.946], [-3.08, 3.251, 6.933], [-0.041, 3.262, 6.934], [-4.595, 10.847, 6.978], [-6.167, 7.611, 6.97], [1.472, 5.382, 8.389], [-2.979, 8.691, 8.36], [-1.569, 5.454, 8.407], [-4.595, 5.434, 8.413], [-4.525, 9.685, 8.439], [-3.074, 4.399, 8.426], [-0.069, 4.382, 8.467], [2.888, 4.222, 8.522], [-6.002, 8.616, 8.538], [-7.73, 10.171, 9.238], [-2.13, 6.852, 10.102], [-1.607, 1.546, 10.615], [-4.71, 6.073, 10.57], [-4.431, 10.162, 10.678], [-6.194, 12.196, 10.845], [0.18, 3.461, 10.743], [-2.986, 3.838, 10.84], [-6.358, 8.3, 10.946], [-1.011, 5.564, 12.303], [-7.746, 10.298, 12.638], [-3.394, 6.891, 12.947], [-5.949, 5.551, 13.085], [1.524, 4.355, 13.272], [-8.09, 7.571, 13.451], [-1.055, 2.926, 13.376], [-3.802, 3.798, 13.472], [-5.464, 8.753, 13.504], [-4.112, 9.848, 15.701], [-2.03, 5.433, 15.046], [0.12, 1.135, 15.268], [-4.515, 6.757, 15.654], [-2.508, 2.426, 15.746], [-6.579, 11.269, 15.739], [-1.884, 8.163, 15.978], [0.239, 3.995, 15.839], [-6.842, 8.372, 16.018], [-3.827, 5.276, 18.174], [1.261, 5.168, 18.239], [-5.997, 9.53, 18.425], [-1.192, 6.617, 18.283], [0.812, 2.165, 18.092], [-6.311, 6.621, 18.299], [-3.632, 8.134, 18.229], [-1.531, 3.745, 18.094], [-8.705, 8.025, 18.23], [-4.797, 6.728, 20.704], [-2.454, 2.332, 20.602], [-6.612, 11.102, 20.702], [-1.845, 8.211, 20.602], [0.186, 3.824, 20.612], [-6.831, 8.298, 21.663], [-2.288, 5.319, 20.674], [0.097, 0.867, 20.641], [-4.253, 9.592, 20.77]]}, "structure_relaxed_in_r2scan": {"lattice_angstrom": [[3.079, 4.354, 0.0], [-9.236, 8.707, 0.0], [-4.369, 1.855, 36.584]], "species": ["Au", "Au", "Au", "Au", "Au", "Au", "Au", "Au", "Au", "Au", "Au", "Au", "Au", "Sn", "Sn", "Sn", "Au", "Au", "Si", "Si", "Si", "Si", "C", "C", "C", "C", "Si", "C", "C", "C", "C", "C", "Si", "Si", "Si", "Si", "Si", "C", "Si", "C", "Si", "C", "Si", "C", "Si", "C", "Si", "C", "Si", "C", "Si", "C", "Si", "C", "Si", "C", "Si", "C", "Si", "C", "Si", "C", "Si", "C", "Si", "C", "Si", "C", "Si", "C", "Si", "C", "Si", "C", "Si", "C", "Si", "C", "Si", "C", "Si", "C", "Si", "C", "Si", "C", "Si", "C", "Si", "C", "Si", "C", "Si", "C", "Si", "C", "Si", "C", "Si", "C", "Si", "C", "Si", "C", "Si", "C", "Si", "C", "Si", "C", "Si", "C", "Si", "C", "Si", "C", "Si", "C", "Si", "C", "Si", "Si", "Si", "C", "C", "C", "Si", "C", "C", "Si", "C", "C", "C", "Si", "Si", "Si", "Si", "Au", "Sn", "Sn", "Au", "Sn", "Au", "Au", "Au", "Au", "Au", "Au", "Au", "Au", "Au", "Au", "Au", "Au", "Au", "Au", "Au", "Au", "Sn", "Sn", "Sn", "Au", "Au", "Au", "Au", "Au", "Au", "Au", "Au", "Au", "Au", "Au", "Au", "Au", "Au", "Au", "Sn", "Sn", "Sn", "Au", "Au", "Au"], "cartesian_positions_angstrom": [[-3.153, 4.417, -13.25], [1.425, 5.71, -13.688], [1.261, 1.736, -13.664], [-5.405, 9.438, -13.568], [-6.226, 6.836, -13.522], [-5.919, 12.269, -13.246], [-0.387, 3.776, -12.815], [-2.92, 8.425, -12.905], [-1.164, 6.415, -12.081], [-4.205, 6.496, -11.421], [-4.664, 10.594, -11.078], [-1.48, 1.962, -10.971], [-7.862, 10.413, -10.879], [-3.055, 4.178, -10.397], [2.776, 3.99, -10.489], [-6.046, 8.344, -10.568], [-2.645, 9.01, -10.02], [-0.455, 4.764, -9.985], [-4.609, 10.947, -8.524], [-4.637, 6.534, -8.458], [-1.551, 2.241, -8.439], [1.493, 2.259, -8.461], [-3.048, 7.513, -8.469], [-6.171, 11.958, -8.419], [-6.135, 7.618, -8.452], [-3.102, 3.24, -8.372], [-1.498, 6.491, -8.398], [-0.038, 3.287, -8.372], [-4.604, 9.79, -6.996], [1.534, 5.437, -6.937], [-7.705, 9.796, -6.964], [-4.626, 5.427, -6.928], [-3.076, 8.672, -6.962], [-6.151, 8.727, -6.962], [-0.004, 0.008, -6.934], [-3.091, 4.358, -6.895], [-0.007, 4.359, -6.883], [-1.548, 5.421, -6.87], [-4.611, 10.886, -5.417], [-6.158, 7.633, -5.402], [-1.549, 6.539, -5.37], [-3.083, 3.26, -5.369], [-4.626, 6.537, -5.392], [-3.087, 7.622, -5.385], [-7.694, 10.885, -5.398], [-6.154, 11.972, -5.392], [-1.538, 2.181, -5.389], [0.005, 3.259, -5.362], [-6.157, 8.708, -3.848], [-4.618, 9.796, -3.848], [-3.079, 4.354, -3.848], [-1.539, 5.442, -3.848], [-3.079, 8.708, -3.848], [-4.618, 5.442, -3.848], [-9.236, 8.708, -3.848], [-7.696, 9.796, -3.848], [0.0, 4.354, -3.848], [1.539, 5.442, -3.848], [-4.618, 10.884, -2.309], [-6.157, 7.619, -2.309], [-1.539, 6.531, -2.309], [-3.079, 3.265, -2.309], [-4.618, 6.531, -2.309], [-3.079, 7.619, -2.309], [-7.696, 10.884, -2.309], [-6.157, 11.973, -2.309], [-1.539, 2.177, -2.309], [0.0, 3.265, -2.309], [-6.157, 8.708, -0.77], [-4.618, 9.796, -0.77], [-3.079, 4.354, -0.77], [-1.539, 5.442, -0.77], [-3.079, 8.708, -0.77], [-4.618, 5.442, -0.77], [-9.236, 8.708, -0.77], [-7.696, 9.796, -0.77], [0.0, 4.354, -0.77], [1.539, 5.442, -0.77], [-4.618, 10.884, 0.77], [-6.157, 7.619, 0.77], [-1.539, 6.531, 0.77], [-3.079, 3.265, 0.77], [-4.618, 6.531, 0.77], [-3.079, 7.619, 0.77], [-7.696, 10.884, 0.77], [-6.157, 11.973, 0.77], [-1.539, 2.177, 0.77], [0.0, 3.265, 0.77], [-6.157, 8.708, 2.309], [-4.618, 9.796, 2.309], [-3.079, 4.354, 2.309], [-1.539, 5.442, 2.309], [-3.079, 8.708, 2.309], [-4.618, 5.442, 2.309], [-9.236, 8.708, 2.309], [-7.696, 9.796, 2.309], [0.0, 4.354, 2.309], [1.539, 5.442, 2.309], [-4.618, 10.884, 3.848], [-6.157, 7.619, 3.848], [-1.539, 6.531, 3.848], [-3.079, 3.265, 3.848], [-4.618, 6.531, 3.848], [-3.079, 7.619, 3.848], [-7.696, 10.884, 3.848], [-6.157, 11.973, 3.848], [-1.539, 2.177, 3.848], [0.0, 3.265, 3.848], [-6.151, 8.708, 5.412], [-4.618, 9.8, 5.402], [-3.082, 4.355, 5.388], [-1.54, 5.433, 5.36], [-3.076, 8.712, 5.369], [-4.623, 5.447, 5.379], [-9.234, 8.712, 5.393], [-7.693, 9.799, 5.415], [-0.012, 4.357, 5.374], [1.537, 5.43, 5.384], [1.513, 2.247, 6.894], [-3.064, 7.593, 6.86], [-1.535, 6.515, 6.886], [-1.563, 2.164, 6.93], [-4.604, 6.537, 6.923], [-6.123, 11.965, 6.956], [-3.086, 3.251, 6.928], [-0.045, 3.267, 6.914], [-4.591, 10.846, 6.985], [-6.167, 7.617, 6.977], [1.473, 5.399, 8.398], [-2.978, 8.687, 8.368], [-1.566, 5.447, 8.4], [-4.601, 5.437, 8.395], [-4.529, 9.689, 8.463], [-3.082, 4.401, 8.431], [-0.061, 4.374, 8.462], [2.89, 4.254, 8.532], [-5.999, 8.608, 8.565], [-7.719, 10.205, 9.178], [-2.104, 6.83, 10.103], [-1.654, 1.53, 10.645], [-4.698, 6.133, 10.5], [-4.408, 10.17, 10.7], [-6.219, 12.18, 10.817], [0.145, 3.427, 10.712], [-3.005, 3.851, 10.826], [-6.41, 8.362, 10.966], [-1.106, 5.522, 12.325], [-7.564, 10.348, 12.699], [-3.607, 6.604, 12.983], [-5.983, 4.993, 12.847], [1.446, 4.447, 13.254], [-8.237, 7.648, 13.443], [-0.902, 2.844, 13.325], [-3.62, 3.716, 13.51], [-5.592, 8.524, 13.582], [-4.053, 10.055, 15.386], [-2.025, 5.568, 15.16], [0.169, 1.083, 15.298], [-4.474, 6.907, 15.72], [-2.485, 2.348, 15.641], [-6.546, 11.247, 15.846], [-1.846, 8.384, 15.955], [0.23, 3.93, 15.823], [-6.814, 8.399, 16.247], [-3.96, 5.478, 18.259], [1.088, 5.195, 18.182], [-6.176, 9.584, 18.726], [-1.345, 6.634, 18.158], [0.608, 2.15, 18.106], [-6.446, 6.762, 18.569], [-3.737, 8.369, 18.067], [-1.744, 3.801, 17.929], [-8.899, 8.015, 18.358], [-4.679, 6.572, 20.903], [-2.197, 2.328, 20.559], [-6.308, 11.247, 21.071], [-1.622, 8.124, 20.47], [0.399, 3.836, 20.546], [-6.682, 8.313, 21.696], [-2.084, 5.276, 20.67], [0.33, 0.955, 20.761], [-4.116, 9.389, 20.773]]}}, {"contact_face": "(0001)", "contact_strains_percent": [5.1, -6.6], "area_angstrom2": 67.0, "formula": "C63Au49Si65Sn12", "electron_barrier_eV": 0.36, "hole_barrier_eV": 1.86, "interface_energy_J_per_m2": 1.81, "rough_electron_barriers_at_the_semiconductors_upper_and_lower_faces_from_the_field_in_its_middle_eV": [0.53, 0.19], "k_mesh": [6, 2, 1], "largest_force_eV_per_angstrom": 0.045, "relaxation_settled": true, "thickest_mixed_layer_angstrom": 0.0, "contact_atoms": 61, "contact_atoms_over_3.6_angstrom_from_the_semiconductors": 45, "structure_from_the_learned_potential": {"lattice_angstrom": [[3.079, 4.354, 0.0], [-9.236, 8.707, 0.0], [-4.155, 1.234, 37.737]], "species": ["Au", "Au", "Au", "Au", "Au", "Au", "Au", "Au", "Au", "Au", "Au", "Au", "Au", "Sn", "Sn", "Au", "Sn", "Au", "Si", "Si", "Si", "C", "Si", "C", "C", "C", "Si", "Si", "C", "Si", "Si", "C", "C", "C", "Si", "Si", "C", "C", "C", "Si", "C", "C", "Si", "Si", "C", "Si", "Si", "Si", "C", "Si", "C", "Si", "C", "Si", "C", "Si", "C", "Si", "C", "Si", "C", "Si", "C", "Si", "C", "Si", "C", "Si", "C", "Si", "C", "Si", "C", "Si", "C", "Si", "C", "Si", "C", "Si", "C", "Si", "C", "Si", "C", "Si", "C", "Si", "C", "Si", "C", "Si", "C", "Si", "C", "Si", "C", "Si", "C", "Si", "C", "Si", "C", "Si", "C", "Si", "C", "Si", "C", "Si", "C", "Si", "C", "Si", "C", "Si", "C", "Si", "C", "Si", "C", "Si", "C", "Si", "C", "Si", "C", "Si", "Si", "Si", "C", "Si", "C", "C", "C", "Si", "C", "Si", "C", "C", "Si", "C", "Si", "Si", "C", "Si", "Au", "Sn", "Au", "Sn", "Sn", "Au", "Au", "Au", "Au", "Au", "Au", "Au", "Au", "Au", "Au", "Au", "Au", "Au", "Au", "Sn", "Sn", "Sn", "Au", "Au", "Au", "Au", "Au", "Au", "Au", "Au", "Au", "Au", "Au", "Au", "Au", "Au", "Au", "Sn", "Sn", "Sn", "Au", "Au", "Au"], "cartesian_positions_angstrom": [[0.748, 4.502, -14.962], [-4.102, 7.394, -14.975], [-6.163, 11.737, -15.013], [-6.475, 8.838, -14.937], [-1.653, 5.914, -14.777], [-4.438, 4.486, -14.692], [0.321, 1.568, -14.84], [-3.836, 10.28, -14.558], [-2.063, 2.991, -14.494], [-3.231, 8.299, -12.484], [0.066, 3.8, -12.391], [-6.255, 7.813, -12.373], [-6.059, 12.279, -12.328], [-4.404, 5.856, -12.165], [-7.727, 10.266, -12.149], [-1.655, 6.017, -12.091], [-2.179, 2.495, -11.682], [-4.642, 10.167, -10.784], [-2.91, 8.62, -10.08], [-6.341, 8.58, -10.062], [-0.066, 0.047, -10.016], [1.502, 5.457, -9.969], [-0.001, 4.39, -9.977], [-4.527, 5.344, -9.964], [-1.522, 5.422, -9.938], [-7.753, 9.745, -9.934], [-2.99, 4.319, -9.898], [-4.591, 6.5, -8.51], [-3.085, 7.616, -8.518], [-1.524, 6.527, -8.467], [1.52, 2.164, -8.477], [-6.198, 11.976, -8.487], [-6.124, 7.606, -8.485], [-0.003, 3.246, -8.478], [-1.538, 2.163, -8.439], [-4.637, 10.949, -8.448], [-3.067, 3.234, -8.396], [-4.618, 9.8, -6.966], [-4.615, 5.445, -6.942], [-3.074, 8.715, -6.956], [-1.543, 5.442, -6.921], [-7.698, 9.785, -6.932], [-6.156, 8.713, -6.936], [-0.002, 4.351, -6.926], [1.541, 5.43, -6.91], [-0.009, -0.003, -6.919], [-3.074, 4.352, -6.899], [-4.617, 10.886, -5.39], [-6.154, 7.621, -5.402], [-1.538, 6.532, -5.384], [-3.08, 3.263, -5.373], [-4.616, 6.531, -5.393], [-3.08, 7.627, -5.411], [-7.7, 10.878, -5.386], [-6.157, 11.963, -5.392], [-1.541, 2.174, -5.379], [-0.002, 3.26, -5.391], [-6.157, 8.708, -3.848], [-4.618, 9.796, -3.848], [-3.079, 4.354, -3.848], [-1.539, 5.442, -3.848], [-3.079, 8.708, -3.848], [-4.618, 5.442, -3.848], [-9.236, 8.708, -3.848], [-7.696, 9.796, -3.848], [0.0, 4.354, -3.848], [1.539, 5.442, -3.848], [-4.618, 10.884, -2.309], [-6.157, 7.619, -2.309], [-1.539, 6.531, -2.309], [-3.079, 3.265, -2.309], [-4.618, 6.531, -2.309], [-3.079, 7.619, -2.309], [-7.696, 10.884, -2.309], [-6.157, 11.973, -2.309], [-1.539, 2.177, -2.309], [0.0, 3.265, -2.309], [-6.157, 8.708, -0.77], [-4.618, 9.796, -0.77], [-3.079, 4.354, -0.77], [-1.539, 5.442, -0.77], [-3.079, 8.708, -0.77], [-4.618, 5.442, -0.77], [-9.236, 8.708, -0.77], [-7.696, 9.796, -0.77], [0.0, 4.354, -0.77], [1.539, 5.442, -0.77], [-4.618, 10.884, 0.77], [-6.157, 7.619, 0.77], [-1.539, 6.531, 0.77], [-3.079, 3.265, 0.77], [-4.618, 6.531, 0.77], [-3.079, 7.619, 0.77], [-7.696, 10.884, 0.77], [-6.157, 11.973, 0.77], [-1.539, 2.177, 0.77], [0.0, 3.265, 0.77], [-6.157, 8.708, 2.309], [-4.618, 9.796, 2.309], [-3.079, 4.354, 2.309], [-1.539, 5.442, 2.309], [-3.079, 8.708, 2.309], [-4.618, 5.442, 2.309], [-9.236, 8.708, 2.309], [-7.696, 9.796, 2.309], [0.0, 4.354, 2.309], [1.539, 5.442, 2.309], [-4.618, 10.884, 3.848], [-6.157, 7.619, 3.848], [-1.539, 6.531, 3.848], [-3.079, 3.265, 3.848], [-4.618, 6.531, 3.848], [-3.079, 7.619, 3.848], [-7.696, 10.884, 3.848], [-6.157, 11.973, 3.848], [-1.539, 2.177, 3.848], [0.0, 3.265, 3.848], [-6.168, 8.688, 5.386], [-4.62, 9.783, 5.376], [-3.076, 4.352, 5.38], [-1.539, 5.441, 5.374], [-3.088, 8.696, 5.403], [-4.626, 5.424, 5.404], [-9.228, 8.728, 5.388], [-7.688, 9.812, 5.402], [0.007, 4.365, 5.388], [1.546, 5.454, 5.387], [1.538, 2.236, 6.948], [-1.525, 6.519, 6.906], [-1.522, 2.195, 6.928], [-3.072, 3.26, 6.913], [-4.708, 10.841, 6.938], [-6.165, 12.019, 6.948], [-0.001, 3.301, 6.956], [-3.11, 7.573, 6.946], [-4.634, 6.46, 6.983], [-6.152, 7.559, 6.983], [-5.94, 9.037, 8.162], [-7.619, 9.8, 8.387], [-1.532, 5.466, 8.428], [0.036, 4.443, 8.479], [1.579, 5.482, 8.457], [-3.008, 4.353, 8.45], [-9.171, 8.785, 8.484], [-4.606, 5.32, 8.495], [-2.856, 8.398, 8.596], [-4.638, 8.944, 10.194], [-2.017, 2.536, 10.186], [-1.958, 6.717, 10.199], [-7.27, 10.09, 10.6], [-5.114, 6.205, 10.55], [-5.805, 12.289, 10.738], [0.324, 3.716, 10.792], [-2.748, 8.397, 12.295], [-1.082, 1.318, 12.549], [-0.431, 6.955, 12.693], [-4.851, 10.305, 12.771], [-3.299, 5.532, 12.608], [-7.899, 8.746, 13.23], [-5.399, 7.528, 13.075], [-0.92, 4.184, 13.205], [1.702, 2.92, 13.196], [-2.064, 2.678, 15.34], [-4.007, 7.042, 15.458], [-5.981, 11.408, 15.575], [-1.641, 5.655, 15.437], [-3.639, 9.936, 15.325], [0.379, 1.332, 15.493], [-4.41, 4.157, 15.019], [-6.404, 8.525, 15.632], [0.823, 4.18, 15.602], [-2.386, 7.167, 17.889], [-7.507, 7.097, 18.084], [-0.387, 2.812, 17.937], [-5.133, 5.69, 17.868], [-7.177, 10.062, 17.966], [0.034, 5.722, 17.911], [-2.773, 4.247, 17.783], [-4.759, 8.602, 17.972], [-0.647, -0.129, 18.012], [-1.739, 5.672, 20.26], [-6.87, 5.613, 20.69], [0.338, 1.36, 20.345], [-4.501, 4.216, 20.401], [-6.508, 8.561, 20.444], [0.696, 4.212, 20.443], [-4.142, 7.119, 20.384], [-6.177, 11.444, 20.51], [-2.102, 2.78, 20.362]]}, "structure_relaxed_in_r2scan": {"lattice_angstrom": [[3.079, 4.354, 0.0], [-9.236, 8.707, 0.0], [-4.223, 1.133, 37.785]], "species": ["Au", "Au", "Au", "Au", "Au", "Au", "Au", "Au", "Au", "Au", "Au", "Au", "Au", "Sn", "Sn", "Au", "Sn", "Au", "Si", "Si", "Si", "C", "Si", "C", "C", "C", "Si", "Si", "C", "Si", "Si", "C", "C", "C", "Si", "Si", "C", "C", "C", "Si", "C", "C", "Si", "Si", "C", "Si", "Si", "Si", "C", "Si", "C", "Si", "C", "Si", "C", "Si", "C", "Si", "C", "Si", "C", "Si", "C", "Si", "C", "Si", "C", "Si", "C", "Si", "C", "Si", "C", "Si", "C", "Si", "C", "Si", "C", "Si", "C", "Si", "C", "Si", "C", "Si", "C", "Si", "C", "Si", "C", "Si", "C", "Si", "C", "Si", "C", "Si", "C", "Si", "C", "Si", "C", "Si", "C", "Si", "C", "Si", "C", "Si", "C", "Si", "C", "Si", "C", "Si", "C", "Si", "C", "Si", "C", "Si", "C", "Si", "C", "Si", "C", "Si", "Si", "Si", "C", "Si", "C", "C", "C", "Si", "C", "Si", "C", "C", "Si", "C", "Si", "Si", "C", "Si", "Au", "Sn", "Au", "Sn", "Sn", "Au", "Au", "Au", "Au", "Au", "Au", "Au", "Au", "Au", "Au", "Au", "Au", "Au", "Au", "Sn", "Sn", "Sn", "Au", "Au", "Au", "Au", "Au", "Au", "Au", "Au", "Au", "Au", "Au", "Au", "Au", "Au", "Au", "Sn", "Sn", "Sn", "Au", "Au", "Au"], "cartesian_positions_angstrom": [[0.789, 4.549, -14.896], [-4.102, 7.419, -15.001], [-6.076, 11.883, -15.019], [-6.422, 8.917, -14.87], [-1.691, 5.855, -14.745], [-4.47, 4.425, -14.651], [0.377, 1.702, -14.863], [-3.869, 10.327, -14.429], [-2.066, 3.002, -14.457], [-3.308, 8.318, -12.495], [0.061, 3.795, -12.376], [-6.28, 7.764, -12.324], [-6.065, 12.259, -12.306], [-4.368, 5.819, -12.22], [-7.739, 10.256, -12.147], [-1.636, 6.038, -12.069], [-2.17, 2.466, -11.679], [-4.632, 10.186, -10.736], [-2.918, 8.604, -10.108], [-6.337, 8.596, -10.057], [-0.062, 0.045, -10.01], [1.503, 5.452, -9.955], [0.003, 4.381, -9.983], [-4.533, 5.332, -9.996], [-1.52, 5.411, -9.94], [-7.748, 9.751, -9.925], [-2.986, 4.307, -9.915], [-4.593, 6.489, -8.523], [-3.09, 7.614, -8.524], [-1.525, 6.527, -8.472], [1.52, 2.162, -8.467], [-6.202, 11.981, -8.469], [-6.123, 7.603, -8.486], [-0.006, 3.244, -8.472], [-1.539, 2.16, -8.431], [-4.647, 10.954, -8.445], [-3.069, 3.234, -8.391], [-4.616, 9.8, -6.963], [-4.615, 5.442, -6.945], [-3.074, 8.711, -6.963], [-1.545, 5.443, -6.92], [-7.698, 9.783, -6.921], [-6.155, 8.711, -6.937], [-0.004, 4.352, -6.931], [1.537, 5.432, -6.899], [-0.012, 0.002, -6.916], [-3.077, 4.351, -6.903], [-4.616, 10.887, -5.391], [-6.153, 7.62, -5.399], [-1.539, 6.532, -5.386], [-3.081, 3.265, -5.372], [-4.617, 6.528, -5.399], [-3.082, 7.625, -5.409], [-7.698, 10.878, -5.386], [-6.156, 11.964, -5.388], [-1.542, 2.176, -5.377], [-0.002, 3.261, -5.39], [-6.157, 8.708, -3.848], [-4.618, 9.796, -3.848], [-3.079, 4.354, -3.848], [-1.539, 5.442, -3.848], [-3.079, 8.708, -3.848], [-4.618, 5.442, -3.848], [-9.236, 8.708, -3.848], [-7.696, 9.796, -3.848], [0.0, 4.354, -3.848], [1.539, 5.442, -3.848], [-4.618, 10.884, -2.309], [-6.157, 7.619, -2.309], [-1.539, 6.531, -2.309], [-3.079, 3.265, -2.309], [-4.618, 6.531, -2.309], [-3.079, 7.619, -2.309], [-7.696, 10.884, -2.309], [-6.157, 11.973, -2.309], [-1.539, 2.177, -2.309], [0.0, 3.265, -2.309], [-6.157, 8.708, -0.77], [-4.618, 9.796, -0.77], [-3.079, 4.354, -0.77], [-1.539, 5.442, -0.77], [-3.079, 8.708, -0.77], [-4.618, 5.442, -0.77], [-9.236, 8.708, -0.77], [-7.696, 9.796, -0.77], [0.0, 4.354, -0.77], [1.539, 5.442, -0.77], [-4.618, 10.884, 0.77], [-6.157, 7.619, 0.77], [-1.539, 6.531, 0.77], [-3.079, 3.265, 0.77], [-4.618, 6.531, 0.77], [-3.079, 7.619, 0.77], [-7.696, 10.884, 0.77], [-6.157, 11.973, 0.77], [-1.539, 2.177, 0.77], [0.0, 3.265, 0.77], [-6.157, 8.708, 2.309], [-4.618, 9.796, 2.309], [-3.079, 4.354, 2.309], [-1.539, 5.442, 2.309], [-3.079, 8.708, 2.309], [-4.618, 5.442, 2.309], [-9.236, 8.708, 2.309], [-7.696, 9.796, 2.309], [0.0, 4.354, 2.309], [1.539, 5.442, 2.309], [-4.618, 10.884, 3.848], [-6.157, 7.619, 3.848], [-1.539, 6.531, 3.848], [-3.079, 3.265, 3.848], [-4.618, 6.531, 3.848], [-3.079, 7.619, 3.848], [-7.696, 10.884, 3.848], [-6.157, 11.973, 3.848], [-1.539, 2.177, 3.848], [0.0, 3.265, 3.848], [-6.165, 8.686, 5.389], [-4.62, 9.786, 5.368], [-3.075, 4.354, 5.38], [-1.536, 5.44, 5.366], [-3.091, 8.697, 5.405], [-4.626, 5.422, 5.401], [-9.224, 8.733, 5.392], [-7.683, 9.814, 5.396], [0.01, 4.366, 5.39], [1.548, 5.454, 5.379], [1.551, 2.241, 6.939], [-1.517, 6.526, 6.891], [-1.516, 2.19, 6.92], [-3.066, 3.263, 6.902], [-4.71, 10.851, 6.931], [-6.16, 12.036, 6.946], [0.002, 3.298, 6.95], [-3.106, 7.566, 6.944], [-4.631, 6.447, 6.987], [-6.144, 7.558, 6.984], [-5.934, 9.025, 8.178], [-7.598, 9.816, 8.381], [-1.515, 5.464, 8.398], [0.045, 4.43, 8.487], [1.586, 5.477, 8.45], [-2.997, 4.35, 8.451], [-9.152, 8.79, 8.505], [-4.621, 5.304, 8.516], [-2.841, 8.346, 8.613], [-4.643, 8.885, 10.189], [-1.993, 2.532, 10.157], [-1.866, 6.654, 10.156], [-7.207, 10.121, 10.573], [-5.197, 6.182, 10.574], [-5.798, 12.368, 10.778], [0.294, 3.726, 10.803], [-2.722, 8.293, 12.213], [-1.116, 1.245, 12.498], [-0.394, 6.902, 12.613], [-4.65, 10.362, 12.666], [-3.256, 5.45, 12.397], [-8.021, 8.703, 13.349], [-5.409, 7.698, 13.053], [-0.915, 4.148, 13.288], [1.668, 2.826, 13.163], [-2.15, 2.671, 15.352], [-3.957, 7.135, 15.429], [-5.974, 11.343, 15.596], [-1.656, 5.672, 15.491], [-3.592, 10.022, 15.257], [0.349, 1.353, 15.58], [-4.42, 4.234, 14.807], [-6.408, 8.52, 15.717], [0.858, 4.167, 15.595], [-2.422, 7.238, 17.943], [-7.552, 7.141, 18.174], [-0.438, 2.888, 17.984], [-5.184, 5.755, 17.757], [-7.209, 10.118, 18.02], [0.009, 5.785, 17.914], [-2.834, 4.306, 17.785], [-4.791, 8.639, 18.09], [-0.689, -0.087, 18.037], [-1.744, 5.674, 20.282], [-6.915, 5.561, 20.754], [0.294, 1.331, 20.365], [-4.5, 4.266, 20.329], [-6.553, 8.501, 20.505], [0.669, 4.207, 20.449], [-4.154, 7.095, 20.518], [-6.262, 11.381, 20.619], [-2.14, 2.764, 20.478]]}}], "notes_on_the_results": {"notes": ["the search could add or remove atoms at the chemical potentials given, as if from a reservoir, and the interface energy includes what that gained; had the two crystals been their only source, with pure elements left over, the same cells would give 1.87 J/m², or less if those elements reacted in turn"]}, "run_times": ["structure search with the learned potential PET-MAD, 2 runs (182 to 189 atoms): 1,028 to 1,226 s each on 16 vCPUs (AMD EPYC).", "r²SCAN relaxation in our DFT code, 2 runs (182 to 189 atoms): 576 to 1,044 s each on 16 vCPUs (AMD EPYC).", "r²SCAN single point in our DFT code (182 atoms): 999 s on 16 vCPUs (Intel Xeon).", "r²SCAN single point in our DFT code (189 atoms): 404 s on 16 vCPUs (Intel Xeon)."]}